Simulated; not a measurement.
{"formula": "RbTlAu2S2", "space_group": "Amm2", "property": "Mössbauer parameters", "of": {"nucleus": "197Au"}, "method": {"name": "r²SCAN+rVV10", "program": "dft", "known_error": "Those of linear gold(I) were 11 to 38% too small, and those of square-planar gold(III) up to 1.9 mm/s off, most of all where the measured one is near zero."}, "notes": ["Spin–orbit coupling is left out, which can move the gradients at and beside Tl and Au. In our tests it moved some heavy elements' by next to nothing, and Bi's in Bi₂Se₃ by over half.", "The line was fitted to shifts from −1.47 to +2.45 mm/s, so one outside that range may be further off.", "The remaining notes are on the crystal's structure and ground state.", "The gap in r²SCAN+rVV10 is typically 20 to 30% too narrow, by our tests.", "With spin–orbit coupling a gap in r²SCAN+rVV10 is usually too narrow, so it needn't be nearer the real one than the gap without."], "values": {"sites": {"Au": {"isomer_shift_mm_per_s": null, "quadrupole_splitting_mm_per_s": -5.67, "Vzz_1e21_V_per_m2": -53.4, "asymmetry": 0.08, "Vzz_axis": "towards a neighbouring S"}}}, "structure": {"cell": {"a": 6.385, "b": 6.419, "c": 8.065}, "sites": [["Rb", "2a", 0, 0, 0], ["Tl", "2b", 0.5, 0, 0.2778], ["Au", "4c", 0.2533, 0, 0.6129], ["S", "2a", 0, 0, 0.4067], ["S", "2b", 0.5, 0, 0.825]], "relaxed_in": "r²SCAN+rVV10", "starting_structure": "a calculated one from the Open Quantum Materials Database"}, "ground_state": {"method": "r²SCAN+rVV10", "program": "dft", "energy_above_hull_meV_per_atom": 19, "magnetic_order": "none"}, "notes_on_the_results": {"notes": ["The parameters are for atoms at rest. Velocities are for the γ ray of 77.3 keV. The splitting has the sign of eQVzz, for the ground level's tabulated quadrupole moment Q of +547 mb (Stone, IAEA, INDC(NDS)-0833, 2021).", "At Au the isomer shift comes out as +2.99 mm/s.", "By Löwdin's projections in the DFT code, Au's d orbitals hold 9.66 electrons, and dxy + dx²−y² − (dxz + dyz)/2 − dz² is +0.25, with z along the axis of Vzz. These counts move charge from anions to cations, so they compare only between sites with like neighbours, and to about 0.03 electron. A positive imbalance makes Vzz more positive, but uneven p orbitals, which aren't counted, often outweigh it.", "The isomer shift is against a source in Pt, from the density at the nucleus by a straight line that is fitted to the measured shifts of 12 sites. It misses those by nearly a fifth of their range, so the shift isn't given as a value."]}, "run_times": {"this_property": ["r²SCAN+rVV10 single point with electric field gradients (6 atoms, 216 k-points): 23 s on 4 vCPUs (Intel Xeon).", "r²SCAN+rVV10 single point (6 atoms, 216 k-points): 35 s on 4 vCPUs (Intel Xeon).", "Together these used 3.9 vCPU-minutes."]}}